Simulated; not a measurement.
{"formula": "PSeS3", "space_group": "P2_1/c", "property": "effective masses", "method": {"name": "r²SCAN+rVV10 without spin–orbit coupling or phonons, as the bare bands' conductivity masses, averaged over each edge's carriers at 300 K", "program": "The DFT code and BoltzTraP2 26.3.1", "known_error": "In our tests against HSE06 with spin–orbit coupling, r²SCAN's mean masses were 8% off for the electrons of 12 semiconductors and 13% off for the holes of nine, which were mostly too light."}, "notes": ["The layers lie in the bc plane.", "A carrier's mass is the harmonic mean over directions.", "The distance to the next band is the least at one k-point, among the states within 0.1 eV of the edge.", "Coordinates of k are in the reciprocal axes of the conventional cell.", "The remaining notes are on the crystal's structure and ground state.", "The gap in r²SCAN+rVV10 is typically 20 to 30% too narrow, by our tests."], "caution": "The crystal's structure or ground state is in some doubt; see the notes after the results.", "structure": {"cell": {"a": 6.576, "b": 9.328, "c": 9.723, "beta": 119.48}, "sites": [["P", "4e", 0.0891, 0.082, 0.0947], ["Se", "4e", 0.102, 0.6218, 0.1469], ["S", "4e", 0.195, 0.8218, 0.8896], ["S", "4e", 0.208, 0.2412, 0.9982], ["S", "4e", 0.3511, 0.0059, 0.2834]], "relaxed_in": "r²SCAN+rVV10", "starting_structure": "a calculated one from the Open Quantum Materials Database"}, "values": {"electron_mass_mₑ": 0.72, "electron_masses_by_direction_mₑ": {"at 3° from c": 0.36, "along b": 1.2, "at 3° from the normal to the bc plane": 1.8}, "electron_mass_within_layers_mₑ": 0.56, "electron_density_of_states_mass_mₑ": 1.4, "effective_density_of_conduction_states_at_300_K_per_cm3": 4.1e+19, "conduction_bottom_at": "near k = (0.06, 0.01, 0.29)", "distance_to_the_next_conduction_band_eV": 0.23, "hole_mass_mₑ": 1.9, "hole_masses_by_direction_mₑ": {"at 2° from a": 1.1, "at 2° from the normal to the ab plane": 2.6, "along b": 2.9}, "hole_mass_within_layers_mₑ": 2.3, "hole_density_of_states_mass_mₑ": 1.9, "effective_density_of_valence_states_at_300_K_per_cm3": 6.4e+19, "valence_top_at": "Γ", "distance_to_the_next_valence_band_eV": 0.13}, "ground_state": {"method": "r²SCAN+rVV10", "program": "dft", "energy_above_hull_meV_per_atom": 64, "magnetic_order": "none"}, "notes_on_the_results": {"notes": ["The remaining notes are on the crystal's structure and ground state.", "The crystal's relaxation moved far from the starting structure."]}, "run_times": {"this_property": ["r²SCAN+rVV10 single point with band energies, 6 runs (20 atoms, 20 k-points): from 10 s (bands at 40 k-points) to 31 s (bands at 320 k-points) on 16 vCPUs (AMD EPYC), summing to 2.3 min.", "r²SCAN+rVV10 single point with band energies (20 atoms, 20 k-points, bands at 1 k-point): 11 s on 4 vCPUs (AMD EPYC).", "BoltzTraP2, band interpolation and Boltzmann transport (20 atoms, 6 bands, 762 irreducible k-points): 22 s on 4 vCPUs (AMD EPYC).", "Together these used 40 vCPU-minutes."]}}